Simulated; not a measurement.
{"series": "CH2CHO* → CHCHO* + H*, on the clean faces of conductors", "what_changes": "the face", "about": "These values are gathered from the members' own records, and the series may have further members that aren't given here. A pair of members is compared in the methods that have both. The methods disagree on it if two put it in opposite orders, each by more than any stated margin, and it's otherwise too close to tell if one is within that margin. Signs are counted likewise. A percentage is null where the mean size is within the margin. Agreement between methods doesn't show that they're right.", "quantities": [{"quantity": "the reaction's energy, in eV", "methods_and_checks": ["Plane-wave PAW DFT. rev-vdW-DF2 made the structures and vibrations, from starts that learned potentials proposed, and r²SCAN+rVV10, optB88-vdW and RPBE are single points on those structures. optB88-vdW is close kin to rev-vdW-DF2, so their agreement shows little, and RPBE has no dispersion, so it binds large fragments too weakly. A star marks what is adsorbed. Each fragment is alone in its cell on a clean face, where a film that grows is crowded and rough. Energies are electronic, with no zero-point energy unless they say so. Against 9 binding energies of H, O and small molecules on Ru, Rh and Ir, derived from measurements, the mean absolute error was 0.33 eV (29% of the mean size) in rev-vdW-DF2, 0.49 (43%) in r²SCAN+rVV10, 0.33 (29%) in optB88-vdW and 0.29 (25%) in RPBE. In rev-vdW-DF2, all of them were too strong. RPBE's error is mostly that of NH₃ and two alkanes, which it binds too weakly or not at all. In rev-vdW-DF2, 7 differences between them of over 0.2 eV (0.61 on average) were 25% off, and 100% had the right sign. So rev-vdW-DF2 missed our pass mark (0.2 eV and 25%, with differences under 50% off and 85% right in sign). Trends between faces are barely tested. No measured case had a halogen, a precursor or a large ligand, or was on Mo or a compound."], "members": [{"member": "Cu(111)", "rev-vdW-DF2": 0.39, "r²SCAN+rVV10": 0.32, "optB88-vdW": 0.45, "RPBE": 0.37}, {"member": "Mo(321)", "rev-vdW-DF2": -0.45, "r²SCAN+rVV10": -0.53, "optB88-vdW": -0.47, "RPBE": -0.46}, {"member": "W(110)", "rev-vdW-DF2": -0.54, "r²SCAN+rVV10": -0.71, "optB88-vdW": -0.47, "RPBE": -0.51}], "agreement": {"margin": 0.05, "all methods but RPBE": {"on_each_member's_sign": {"agree": 3, "disagree": 0}, "on_each_pair's_order": {"agree": 2, "disagree": 0, "too_close_to_tell": 1}}, "all methods": {"on_each_member's_sign": {"agree": 3, "disagree": 0}, "on_each_pair's_order": {"agree": 2, "disagree": 0, "too_close_to_tell": 1}}, "r²SCAN+rVV10 against rev-vdW-DF2": {"on_each_member's_sign": {"agree": 3, "disagree": 0}, "on_each_pair's_order": {"agree": 3, "disagree": 0}, "mean_difference": -0.107, "mean_absolute_difference_as_percent_of_the_mean_size": 23.2, "mean_absolute_difference_in_changes_between_members_as_percent_of_their_mean_size": 10.8}, "optB88-vdW against rev-vdW-DF2": {"on_each_member's_sign": {"agree": 3, "disagree": 0}, "on_each_pair's_order": {"agree": 2, "disagree": 0, "too_close_to_tell": 1}, "mean_difference": 0.0367, "mean_absolute_difference_as_percent_of_the_mean_size": 10.9, "mean_absolute_difference_in_changes_between_members_as_percent_of_their_mean_size": 9.7}, "RPBE against rev-vdW-DF2": {"on_each_member's_sign": {"agree": 3, "disagree": 0}, "on_each_pair's_order": {"agree": 2, "disagree": 0, "too_close_to_tell": 1}, "mean_difference": 0.0, "mean_absolute_difference_as_percent_of_the_mean_size": 4.3, "mean_absolute_difference_in_changes_between_members_as_percent_of_their_mean_size": 5.4}}}, {"quantity": "the barrier, as the rise from the reactants to the highest of them, the top and the products, in eV", "methods_and_checks": ["Plane-wave PAW DFT. rev-vdW-DF2 made the structures and vibrations, from starts that learned potentials proposed, and r²SCAN+rVV10, optB88-vdW and RPBE are single points on those structures. optB88-vdW is close kin to rev-vdW-DF2, so their agreement shows little, and RPBE has no dispersion, so it binds large fragments too weakly. A star marks what is adsorbed. Each fragment is alone in its cell on a clean face, where a film that grows is crowded and rough. Energies are electronic, with no zero-point energy unless they say so. Against 15 barriers of small molecules on Ru, Rh, Ir and NiAl, derived from measurements (three are those of functionals that match molecular beams, one of them RPBE), the mean absolute error was 0.41 eV (46% of the mean size) in rev-vdW-DF2, 0.50 (55%) in r²SCAN+rVV10, 0.35 (39%) in optB88-vdW and 0.16 (18%) in RPBE. On average rev-vdW-DF2 put the 7 from the gas 0.56 eV (77%) too low, the 5 splittings on the surface 0.29 eV (31%) too low and the 3 recombinations 0.28 eV (22%) too high. In rev-vdW-DF2, 29 differences between them of over 0.2 eV (0.87 on average) were 58% off, and 86% had the right sign. So rev-vdW-DF2 missed our pass mark (0.2 eV and 25%, with differences under 50% off and 85% right in sign). RPBE met it. Trends between faces are barely tested. No measured case had a halogen, a precursor or a large ligand, or was on Mo or a silicide."], "members": [{"member": "Cu(111)", "rev-vdW-DF2": 1.11, "r²SCAN+rVV10": 1.07, "optB88-vdW": 1.2, "RPBE": 1.21}, {"member": "Mo(321)", "rev-vdW-DF2": 0.5, "r²SCAN+rVV10": 0.52, "optB88-vdW": 0.54, "RPBE": 0.54}, {"member": "W(110)", "rev-vdW-DF2": 0.42, "r²SCAN+rVV10": 0.43, "optB88-vdW": 0.46, "RPBE": 0.47}], "agreement": {"margin": 0.05, "all methods but RPBE": {"on_each_member's_sign": {"agree": 3, "disagree": 0}, "on_each_pair's_order": {"agree": 3, "disagree": 0}}, "all methods": {"on_each_member's_sign": {"agree": 3, "disagree": 0}, "on_each_pair's_order": {"agree": 3, "disagree": 0}}, "r²SCAN+rVV10 against rev-vdW-DF2": {"on_each_member's_sign": {"agree": 3, "disagree": 0}, "on_each_pair's_order": {"agree": 3, "disagree": 0}, "mean_difference": -0.00333, "mean_absolute_difference_as_percent_of_the_mean_size": 3.4, "mean_absolute_difference_in_changes_between_members_as_percent_of_their_mean_size": 8.7}, "optB88-vdW against rev-vdW-DF2": {"on_each_member's_sign": {"agree": 3, "disagree": 0}, "on_each_pair's_order": {"agree": 3, "disagree": 0}, "mean_difference": 0.0567, "mean_absolute_difference_as_percent_of_the_mean_size": 8.4, "mean_absolute_difference_in_changes_between_members_as_percent_of_their_mean_size": 7.2}, "RPBE against rev-vdW-DF2": {"on_each_member's_sign": {"agree": 3, "disagree": 0}, "on_each_pair's_order": {"agree": 3, "disagree": 0}, "mean_difference": 0.0633, "mean_absolute_difference_as_percent_of_the_mean_size": 9.4, "mean_absolute_difference_in_changes_between_members_as_percent_of_their_mean_size": 8.7}}}]}